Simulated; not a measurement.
{"formula": "CrCl3·6H2O", "space_group": "C2/c", "property": "electric field gradients and quadrupole couplings", "method": {"name": "r²SCAN+U+rVV10 (U = 1 eV on Cr)", "program": "dft", "known_error": "In our tests on 74 crystals, none a known magnet or with a U, 83 quadrupole couplings lay typically 10% from the measured ones, but small ones can be far off, and in four salts with nearly degenerate d orbitals Fe's Mössbauer splittings were mostly 1.6 to 3 times too large."}, "notes": ["The gradients are for atoms at rest. Vzz is the tensor's principal value of largest size. A coupling is the size of eQVzz/h, for the isotope's tabulated quadrupole moment Q (Stone, IAEA, INDC(NDS)-0833, 2021). A site's number counts its element's sites in the structure's order.", "The gradients are those of the magnetic state, whose order, uneven filling of the orbitals or slight distortion can give a site a gradient or an asymmetry that the structure's symmetry forbids. Where it makes a site's atoms differ, the largest is given. An NQR line leaves out the hyperfine field of that order, which would split it.", "Our tests had no ²H. Where water or a CH₃, NH₃ or NH₄ group turns, a measured coupling is an average, and can be far smaller.", "The remaining notes are on the crystal's structure and ground state.", "In our tests on oxides, the gap in r²SCAN with a U missed measured ones by 0.5 eV on average, and was about as often too wide as too narrow.", "r²SCAN+U+rVV10 can choose the wrong magnetic order, or give one to a crystal that really has none."], "caution": "Some of these results are doubtful; see the notes after them.", "values": {"sites": {"Cr": {"Vzz_1e21_V_per_m2": 0.69, "asymmetry": 0.96, "isotope": "53Cr", "quadrupole_coupling_size_MHz": 2.5, "highest_NQR_line_MHz": 1.43}, "O1": {"Vzz_1e21_V_per_m2": -11.8, "asymmetry": 0.66, "isotope": "17O", "quadrupole_coupling_size_MHz": 7.28, "highest_NQR_line_MHz": 2.04}, "O2": {"Vzz_1e21_V_per_m2": -12.6, "asymmetry": 0.83, "isotope": "17O", "quadrupole_coupling_size_MHz": 7.82, "highest_NQR_line_MHz": 2.13}, "O3": {"Vzz_1e21_V_per_m2": -12.9, "asymmetry": 0.61, "isotope": "17O", "quadrupole_coupling_size_MHz": 7.96, "highest_NQR_line_MHz": 2.25}, "H1": {"Vzz_1e21_V_per_m2": 2.54, "asymmetry": 0.12, "isotope": "2H", "quadrupole_coupling_size_MHz": 0.175, "highest_NQR_line_MHz": 0.137}, "H2": {"Vzz_1e21_V_per_m2": 3.42, "asymmetry": 0.1, "isotope": "2H", "quadrupole_coupling_size_MHz": 0.236, "highest_NQR_line_MHz": 0.183}, "H3": {"Vzz_1e21_V_per_m2": 3.68, "asymmetry": 0.1, "isotope": "2H", "quadrupole_coupling_size_MHz": 0.254, "highest_NQR_line_MHz": 0.197}, "H4": {"Vzz_1e21_V_per_m2": 3.58, "asymmetry": 0.11, "isotope": "2H", "quadrupole_coupling_size_MHz": 0.247, "highest_NQR_line_MHz": 0.192}, "H5": {"Vzz_1e21_V_per_m2": 3.73, "asymmetry": 0.11, "isotope": "2H", "quadrupole_coupling_size_MHz": 0.258, "highest_NQR_line_MHz": 0.201}, "H6": {"Vzz_1e21_V_per_m2": 2.81, "asymmetry": 0.13, "isotope": "2H", "quadrupole_coupling_size_MHz": 0.194, "highest_NQR_line_MHz": 0.152}, "Cl1": {"Vzz_1e21_V_per_m2": 1.76, "asymmetry": 0.16, "Vzz_axis": "at 43° to the line to its nearest atom, an H", "isotope": "35Cl", "quadrupole_coupling_size_MHz": 3.47, "highest_NQR_line_MHz": 1.74}, "Cl2": {"Vzz_1e21_V_per_m2": 11.8, "asymmetry": 0.05, "Vzz_axis": "towards a neighbouring Cr", "isotope": "35Cl", "quadrupole_coupling_size_MHz": 23.3, "highest_NQR_line_MHz": 11.7}}}, "structure": {"cell": {"a": 12.068, "b": 6.496, "c": 11.562, "beta": 94.58}, "sites": [["Cr", "4c", 0.25, 0.25, 0], ["O", "8f", 0.1044, 0.1891, 0.0657], ["O", "8f", 0.0786, 0.2451, 0.5679], ["O", "8f", 0.1982, 0.4774, 0.4365], ["H", "8f", 0.0366, 0.2081, 0.0106], ["H", "8f", 0.0887, 0.2609, 0.1375], ["H", "8f", 0.0662, 0.31, 0.642], ["H", "8f", 0.1514, 0.4789, 0.3633], ["H", "8f", 0.1127, 0.1118, 0.5864], ["H", "8f", 0.1601, 0.3865, 0.4901], ["Cl", "4e", 0, 0.4439, 0.25], ["Cl", "8f", 0.1854, 0.0838, 0.8319]], "relaxed_in": "r²SCAN+U+rVV10 (U = 1 eV on Cr)", "starting_structure": "a calculated one from the Materials Cloud three-dimensional crystals database, as copied in the data set Massive Atomic Diversity"}, "ground_state": {"method": "r²SCAN+U+rVV10", "program": "dft", "energy_above_hull_meV_per_atom": 0, "magnetic_order": "ferromagnetic", "kind_of_order_is_decided_in_this_method": false}, "notes_on_the_results": {"notes": ["By Löwdin's projections, Cl1's p orbital along the axis of Vzz holds 1.84 electrons, and the two across it 1.88 each on average; Cl2's p orbital along the axis of Vzz holds 1.72 electrons, and the two across it 1.94 each on average. These counts move charge from anions to cations, so they compare only between sites with like neighbours, and to about 0.03 electron. In our tests such counts followed large changes of a gradient, but not always those of about 10%.", "Where the asymmetry is near 1, Vzz's sign and axis say little.", "The remaining notes are on the crystal's structure and ground state.", "The magnetic order is undecided, since the lowest states are too close to rank with confidence.", "The gap depends on the order: in r²SCAN+U+rVV10 and on the same k-points, another state, with opposed spins and no net moment, has a gap that is 0.13 eV wider."]}, "run_times": {"this_property": ["r²SCAN+U+rVV10 single point with electric field gradients (44 atoms, 96 k-points, spin-polarised): 46 s on 16 vCPUs (AMD EPYC).", "r²SCAN+U+rVV10 single point (44 atoms, 96 k-points, spin-polarised): 62 s on 16 vCPUs (AMD EPYC).", "Together these used 29 vCPU-minutes."]}}